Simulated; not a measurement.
{"formula": "Sr3V2H2O5", "space_group": "Immm", "property": "lattice thermal conductivity", "of": {"temperature_K": 300}, "method": {"name": "the phonons' Boltzmann equation with three-phonon, four-phonon and isotope scattering but none by spins, and wave-like tunnelling between branches, on forces from r²SCAN", "program": "The DFT code, phono3py 4.13 and FourPhonon 1.3, with our own scripts for the force constants", "known_error": "In our test of r²SCAN near 300 K on 44 crystals that are bonded in three dimensions, it lay typically 13% above single crystals' measured values and 50% above polycrystals', and one in ten was off by a factor of 2. None of those was a metal or a magnet, or held hydrogen."}, "notes": ["The crystal is taken as perfectly ordered, and any mixing of its elements on one kind of site, as in a solid solution, would usually lower the conductivity, and greatly if their masses differ widely.", "The conductivity is a mean over directions, for the perfect lattice as it is at 0 K, whether or not that survives to this temperature.", "The force constants were fitted to the forces in 58 randomly displaced supercells, with Born charges found by perturbation theory with PBEsol+U, on the crystal as relaxed in that, with a U of 2.4 eV on V.", "The strongest bonds set the cubic forces' share, which says little of a loosely held atom.", "The carriers' medians are weighted by the heat that each mode carries, and that of the free path needn't be the product of the other two. These medians follow whichever modes still carry the heat, so more scattering can raise them.", "Branches are counted from the lowest at each wavevector.", "The phonons' mesh has 726 wavevectors, and a listed mode's share of the heat is that of all its equivalent wavevectors together. The modes nearest Γ also stand for the longer waves that the mesh misses, so their shares, and those of the lowest frequencies, depend on the mesh.", "Tunnelling between branches is in the conductivity, and is left out of the shares of the heat and of the medians.", "Hydrogen's zero-point motion is large, and its effect on the force constants is left out. In our test, r²SCAN gave LiH 1.5 times its measured conductivity, and NaH 3 times a pressed pellet's.", "An element's sites are numbered in the order in which the structure lists them.", "The heat capacity and the diffusivity too are the vibrations' alone.", "Wavevectors q are in the reciprocal axes of the conventional cell.", "The remaining notes are on the crystal's structure and ground state.", "r²SCAN can choose the wrong magnetic order, or give one to a crystal that really has none."], "caution": "The crystal's structure or ground state is in some doubt; see the notes after the results.", "values": {"conductivity_W_per_m_K": 8.0, "conductivity_by_axis_W_per_m_K": {"a": 7.7, "b": 9.9, "c": 6.3}, "isotopically_pure_conductivity_W_per_m_K": 8.0, "conductivity_in_100_nm_grains_W_per_m_K": 4.9, "conductivity_by_axis_within_one_100_nm_grain_W_per_m_K": {"a": 4.9, "b": 6.6, "c": 3.2}, "frequency_below_which_heat_is_carried_in_100_nm_grains_cm-1": {"50%": 107, "90%": 397}, "percent_of_heat_by_the_lowest_three_branches_in_100_nm_grains": 47, "lattice_thermal_diffusivity_mm2_per_s": 3.2, "isochoric_heat_capacity_MJ_per_m3_K": 2.48, "heat_carriers": {"median_free_path_nm": 44, "median_speed_km_per_s": 3.7, "median_lifetime_ps": 13, "percent_of_heat_capacity_that_carries_half_the_heat": 0.56}, "frequency_below_which_heat_is_carried_cm-1": {"50%": 69, "90%": 285}, "percent_of_heat_by_frequency_cm-1": {"0 to 50": 27, "50 to 100": 39, "100 to 150": 13, "150 to 200": 5, "200 to 250": 5, "250 to 300": 2, "300 to 350": 2, "350 to 400": 1, "400 to 450": 1, "450 to 500": 1, "over 500": 4}, "percent_of_heat_by_branch": {"1": 14, "2": 30, "3": 23, "4": 3, "5": 5, "6": 2, "7 to 36": 25}, "modes_that_carry_the_most_heat": [{"branch": 2, "at": "q = (0, 0, 1/3)", "equivalent_wavevectors": 2, "frequency_cm-1": 23, "speed_km_per_s": 4.1, "lifetime_ps": 240, "percent_of_heat": 5.0}, {"branch": 3, "at": "q = (1/11, 0, 0)", "equivalent_wavevectors": 2, "frequency_cm-1": 51, "speed_km_per_s": 6.0, "lifetime_ps": 56, "percent_of_heat": 4.5}, {"branch": 3, "at": "q = (0, 1/11, 1/3)", "equivalent_wavevectors": 4, "frequency_cm-1": 69, "speed_km_per_s": 6.9, "lifetime_ps": 27, "percent_of_heat": 4.2}, {"branch": 2, "at": "q = (0, 1/11, 0)", "equivalent_wavevectors": 2, "frequency_cm-1": 34, "speed_km_per_s": 4.3, "lifetime_ps": 100, "percent_of_heat": 4.0}, {"branch": 3, "at": "q = (1/11, 0, 1/3)", "equivalent_wavevectors": 4, "frequency_cm-1": 61, "speed_km_per_s": 6.1, "lifetime_ps": 26, "percent_of_heat": 3.3}, {"branch": 2, "at": "q = (1/11, 1/11, 1/3)", "equivalent_wavevectors": 8, "frequency_cm-1": 51, "speed_km_per_s": 3.7, "lifetime_ps": 36, "percent_of_heat": 3.0}, {"branch": 3, "at": "q = (0, 1/11, 0)", "equivalent_wavevectors": 2, "frequency_cm-1": 57, "speed_km_per_s": 6.8, "lifetime_ps": 31, "percent_of_heat": 3.0}, {"branch": 3, "at": "q = (0, 0, 1/3)", "equivalent_wavevectors": 2, "frequency_cm-1": 38, "speed_km_per_s": 7.0, "lifetime_ps": 48, "percent_of_heat": 2.9}], "heat_capacity_weighted_anharmonic_linewidth_percent_of_frequency": 1.8, "cubic_forces_at_classical_thermal_displacements_percent_of_harmonic": 14, "four_phonon_percent_of_heat_carrying_phonons_scattering": 7, "tunnelling_percent_of_conductivity": 4}, "structure": {"cell": {"a": 3.66, "b": 3.908, "c": 20.593}, "sites": [["Sr", "2a", 0, 0, 0], ["Sr", "4i", 0, 0, 0.1861], ["V", "4i", 0, 0, 0.4035], ["O", "2c", 0.5, 0.5, 0], ["O", "4i", 0, 0, 0.3071], ["O", "4j", 0.5, 0, 0.0951], ["H", "4j", 0.5, 0, 0.4037]], "relaxed_in": "r²SCAN", "starting_structure": "a calculated one from the Materials Cloud three-dimensional crystals database, as copied in the data set Massive Atomic Diversity"}, "ground_state": {"method": "r²SCAN", "program": "dft", "energy_above_hull_meV_per_atom": 0, "magnetic_order": "antiferromagnetic"}, "notes_on_the_results": {"notes": ["The forces are those of the antiferromagnetic state that was calculated, at 0 K. Its spins then have less symmetry than the crystal, so the fit averages the force constants over their domains, and misses the harmonic forces by 2.3%. Heat that the spins carry is left out, and so is their scattering of phonons. That scattering would lower the lattice's part, above all where the spins are disordered. In our test at 300 K, MnF₂, MnO and MnTe, and NiO and Fe₂O₃ with a U, came out at 0.7 to 1.4 times their measured conductivities, but Cr₂O₃ at 3.4 times.", "The conductivity would be 11% higher without four-phonon scattering, and 1% lower in the relaxation-time approximation.", "Our own correction for the longest sound waves, which phono3py's mesh samples poorly, gives 15% of the conductivity.", "The grains' walls are taken to scatter every phonon. The conductivity in grains includes 0.33 W/(m K) of tunnelling, which was calculated again with the walls' scattering added to the modes' widths. The values by axis within one grain include tunnelling.", "Tunnelling isn't calculated again for the mean values without four-phonon scattering and with one isotope of each element, but is held at 0.33 W/(m K).", "By the fitted force constants, the lowest optical mode at Γ is 97 cm⁻¹, moving the atoms mostly along a, with 73% of its kinetic energy on Sr (73% on Sr2), 16% on V and 11% on O; and the lowest mode of the waves that double the cell, at the zone-boundary point q = (0, 0, 1), is 52 cm⁻¹, moving the atoms mostly along a, with 58% of its kinetic energy on Sr (36% on Sr1 and 21% on Sr2), 25% on V and 17% on O. A mode can be low because its atoms are heavy, so these shares needn't show which atom is held most loosely.", "A separate calculation of its harmonic spectrum, by frozen waves, found no imaginary mode at its own wavevectors.", "The remaining notes are on the crystal's structure and ground state.", "Without a U, the gap in r²SCAN of a compound with moments on an open d shell can be several times too narrow."]}, "run_times": {"this_property": ["Drawing of randomly displaced supercells: 3 s on 4 vCPUs (Intel Xeon).", "r²SCAN single point, 62 runs (spin-polarised): from 27 s (72 atoms, 12 k-points) to 1.7 min (120 atoms, 12 k-points) on 16 vCPUs (AMD EPYC), summing to 57 min.", "PBEsol+U single point, 4 runs (24 atoms, spin-polarised): from 11 s (24 k-points, light settings) to 19 s (40 k-points) on 4 vCPUs (AMD EPYC), summing to 59 s.", "PBEsol+U single point (24 atoms, 162 k-points, spin-polarised): 13 s on 16 vCPUs (AMD EPYC).", "PBEsol+U search for the lowest filling of the orbitals, 2 runs (24 atoms, 10 k-points, spin-polarised, light settings): 6 to 22 s each on 4 vCPUs (AMD EPYC).", "PBEsol+U relaxation (24 atoms, 40 k-points, spin-polarised, 5 steps): 10 s on 16 vCPUs (AMD EPYC).", "PBEsol+U single point with band energies, 2 runs (24 atoms, 162 k-points, spin-polarised): 19 s (bands at 20 k-points) and 32 s (bands at 103 k-points) on 16 vCPUs (AMD EPYC).", "PBEsol+U DFPT permittivity and Born charges with their ground state (24 atoms, 108 k-points, further k-points of its own for the field's response, spin-polarised): 2.0 min on 16 vCPUs (AMD EPYC).", "phono3py and FourPhonon, phonon Boltzmann transport with three-phonon scattering and randomly sampled four-phonon processes, after a fit of force constants to given forces (12 atoms, 726 three-phonon q-points): 4.8 min on 16 vCPUs (Intel Xeon).", "Together these used 18 vCPU-hours."]}}